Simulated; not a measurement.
{"formula": "SrTiTeO6", "space_group": "P312", "property": "electric field gradients and quadrupole couplings", "method": {"name": "r²SCAN", "program": "dft", "known_error": "In our tests on 74 crystals, 83 quadrupole couplings of various elements lay typically 10% from the measured ones, and within 25% four times in five, though small ones can be far off."}, "notes": ["The gradients are for atoms at rest. Vzz is the tensor's principal value of largest size. A coupling is the size of eQVzz/h, for the isotope's tabulated quadrupole moment Q (Stone, IAEA, INDC(NDS)-0833, 2021).", "Spin–orbit coupling is left out, which can move the gradients at and beside Te. In our tests it moved some heavy elements' by next to nothing, and Bi's in Bi₂Se₃ by over half.", "The remaining notes are on the crystal's structure and ground state.", "In a wide-gap oxide of Ti, V, Nb, Ta, Mo or W, the gap in r²SCAN is typically 0 to 15% below the measured edge of absorption, by our tests."], "structure": {"cell": {"a": 5.198, "c": 5.355}, "sites": [["Sr", "1a", 0, 0, 0], ["Ti", "1d", "1/3", "2/3", 0.5], ["Te", "1f", "2/3", "1/3", 0.5], ["O", "6l", 0.3852, 0.006, 0.7019]], "relaxed_in": "r²SCAN", "starting_structure": "a calculated one, made by putting other elements into a structure from the Materials Project or the Crystallography Open Database and relaxing it with the learned potential PET-OMat"}, "values": {"sites": {"Sr": {"Vzz_1e21_V_per_m2": -3.45, "asymmetry": 0.0, "isotope": "87Sr", "quadrupole_coupling_size_MHz": 25.5, "highest_NQR_line_MHz": 4.24}, "Ti": {"Vzz_1e21_V_per_m2": 1.66, "asymmetry": 0.0, "Vzz_axis": "along c", "isotope": "49Ti", "quadrupole_coupling_size_MHz": 9.93, "highest_NQR_line_MHz": 2.13}, "Te": {"Vzz_1e21_V_per_m2": 0.7, "asymmetry": 0.0}, "O": {"Vzz_1e21_V_per_m2": 9.07, "asymmetry": 0.2, "isotope": "17O", "quadrupole_coupling_size_MHz": 5.61, "highest_NQR_line_MHz": 1.67}}}, "ground_state": {"method": "r²SCAN", "program": "dft", "energy_above_hull_meV_per_atom": 0, "magnetic_order": "none"}, "run_times": {"this_property": ["r²SCAN single point with electric field gradients (9 atoms, 7×7×7 k-mesh): 10 s on 4 vCPUs (AMD EPYC)."]}}